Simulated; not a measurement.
{"formula": "LiPd2Ge", "space_group": "Fm-3m", "property": "relaxed structure and ground state", "method": {"name": "BEEF-vdW", "program": "VASP 6.6.1", "in_general": "The crystal is relaxed with density functional theory in VASP, a plane-wave PAW code, using BEEF-vdW, a nonlocal van der Waals functional that was trained on molecules, solids and surfaces, with spin. DFT starts from a learned potential's guess (PET-MAD or PET-OMat) where that lies near the starting structure, and from the starting structure too where the guess goes far. A few collinear magnetic orders are tried wherever a moment survives, and the relaxation keeps the starting symmetry unless such an order lowers it. All this is at 0 K, for perfectly ordered crystals, without zero-point energy, spin–orbit coupling or a Hubbard U. VASP gives the energies, forces and stresses, and our own optimiser moves the atoms and the cell, with the stress corrected for the finite cutoff."}, "values": {"volume_Å3_per_atom": 14.37, "density_g_per_cm3": 8.45, "formation_energy_eV_per_atom": -0.57, "band_gap_eV": 0.0, "magnetic_order": "none"}, "structure": {"cell": {"a": 6.126}, "sites": [["Li", "4a", 0, 0, 0], ["Pd", "8c", 0.25, 0.25, 0.25], ["Ge", "4b", 0.5, 0.5, 0.5]], "relaxed_in": "BEEF-vdW", "starting_structure": "a calculated one from the Materials Project", "before_relaxation": {"space_group": "Fm-3m", "cell": {"a": 6.024}, "sites": [["Li", "4a", 0, 0, 0], ["Pd", "8c", 0.25, 0.25, 0.25], ["Ge", "4b", 0.5, 0.5, 0.5]]}}, "notes_on_the_results": {"notes": ["Relaxed LiPd₂Ge: space group Fm-3m, 4 atoms in the primitive cell, 14.37 Å³ per atom, 8.45 g/cm³", "Neighbours: Li has 8 Pd at 2.65 Å and 6 Ge at 3.06 Å. Pd has 4 Ge at 2.65 Å, 4 Li at 2.65 Å and 6 Pd at 3.06 Å. Ge has 8 Pd at 2.65 Å and 6 Li at 3.06 Å.", "Formation energy: −0.570 eV per atom, from bcc Li (space group Im-3m), fcc Pd (space group Fm-3m, ferromagnetic in BEEF-vdW, unlike the real metal) and Ge (space group Fd-3m).", "Magnetism: no moments. No lower state came from starting with parallel or opposed spins.", "Band gap (BEEF-vdW): none, so it is a metal. The density of states at the Fermi level, averaged over about 0.1 eV, is 0.46 per eV per atom."]}, "run_times": {"this_calculation": ["VASP, BEEF-vdW single point, 9 runs (light settings): from 15 s (4 atoms, 432 k-points) to 98 s (8 atoms, 256 k-points, spin-polarised) on 16 vCPUs, summing to 7.8 min.", "The learned potential PET-OMat, finite-difference Hessian to precondition DFT's relaxation, 2 runs (4 atoms): 8 to 9 s each on 4 vCPUs (Intel Xeon).", "VASP, BEEF-vdW relaxation, 2 runs (4 atoms, 3 steps): 40 s (7×7×7 k-mesh) and 2.0 min (12×12×12 k-mesh) on 16 vCPUs (AMD EPYC).", "VASP, BEEF-vdW single point with band energies (4 atoms, 9×9×9 k-mesh, bands at 72 k-points): 51 s on 16 vCPUs (AMD EPYC).", "Together these used 3.0 vCPU-hours."]}}